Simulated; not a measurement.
{"title": "A matched pair for the selective deposition of HfO₂: Hf(OiPr)₄, with SiMe₂(NMe₂)₂ as the inhibitor, on Cu(111) and on SiO₂", "precursor": "Hf(OiPr)₄ [tetraisopropoxohafnium]", "inhibitor": "SiMe₂(NMe₂)₂ [bis(dimethylamino)dimethylsilane]", "co-reactant": "H₂O [water]", "series": ["Selective deposition: each precursor, after SiMe₂(NMe₂)₂ [bis(dimethylamino)dimethylsilane], on two surfaces. The first is bare Cu(111), and the second is amorphous SiO₂ with 4.1 OH per nm²", "Selective deposition: Hf(OiPr)₄ [tetraisopropoxohafnium], after each inhibitor, on two surfaces. The first is bare Cu(111), and the second is amorphous SiO₂ with 4.1 OH per nm²"], "method": "Plane-wave PAW DFT, on periodic slabs. Learned potentials quenched any glass and proposed the poses and paths, and r²SCAN+rVV10 refined the lowest, so it gives the structures, bond lengths and charges. The other functionals' energies are single points on those structures, with hybrids only where the slab has a gap. A lower pose or path may exist, and only a few sorts of first reaction were searched. On a layer those were up to three sorts at what is left of the surface, and one attack on the inhibitor.", "known_errors": "Such calculations failed our test of whether they predict a measured selectivity. A kinetic rule, which we fixed beforehand, turned their energies into a call of growth on one surface, on the other, or with no selectivity. It was right for 22 of 50 published cases (44%), where always saying “no selectivity” is right for 25. Of the 25 selective cases it got 6 and had 3 backwards, and it called 9 of the other 25 selective. Where all the functionals agreed it was right for 19 of 38. On 24 further cases it got 11, as does that same guess. This tests the slabs, the energies and that rule together, and says nothing of any one energy's accuracy. The simpler comparisons of rates that are given here weren't tested themselves, and neither they nor the methods' agreement should be read as a forecast of whether or where a film grows. Each surface is one small, ideal patch, which is taken to stay as it is. A rate is that of the most reactive site that was found, however scarce, so a face with few such sites can seem as reactive as one with many. Steps, grain boundaries, dirt, later reactions, the precursor's decomposition in the gas and the growth of nuclei are left out, so a ratio of first steps' rates isn't a film's selectivity. This method's transition states missed our check against measurements: r²SCAN+rVV10 put 18 of 19, mostly of small molecules on silicon and metals, lower against the gas than experiments do, and was off by 0.38 eV on average (76% of their mean size, or 3.7 decades in a rate at 250 °C), and rev-vdW-DF2 by 0.30 eV (59%). A second check judged r²SCAN+rVV10's mean errors by pass marks that we fixed beforehand. Its measurements are mostly of small molecules, and its desorptions mostly of weakly bound ones, near 200 K. The 55 free-energy barriers to desorption from metals were 22% off, mostly too high, which passes, but is no better than guessing one value for all (rev-vdW-DF2 was 30% off, mostly too low, and misses). Without Au and Ag r²SCAN+rVV10's error is 32%, which would miss. The 31 on bare oxides and graphite were 18% off, which passes (rev-vdW-DF2 was 29% off, and misses). The 20 prefactors of desorption were 1.5 decades off, mostly too high, which only just passes, but is no better than guessing one value for all. The 16 free-energy barriers to a first reaction on metals were 26% off, mostly too low, which misses (rev-vdW-DF2 was 26% off, mostly too low, and misses). The 14 free-energy barriers to a layer's decomposition on metals were 51% off, mostly too high, which misses, and is no better than guessing one value for all (rev-vdW-DF2 was 50% off, and misses). The worst was four times too high, in a perfect layer that left its fragments no free site, and 3 more layers gave no value. The 10 chances that a precursor reacts at a collision were 4.2 decades off, too high in 8, which misses, and is no better than guessing one value for all (rev-vdW-DF2 was 4.0 decades off, too high in 8, and misses). About half of those references are our estimates from the dose that saturates a face, whereas the calculation is for its best site. The 12 chances that H₂ or CH₄ reacts at a collision with a metal were 1.6 decades off, too high in 12, which passes (rev-vdW-DF2 was 1.0 decades off, too high in 10, and passes). The 43 full layers' densities were 27% off, which misses. On metals the outcome was right for 42 of 43 molecules that react on heating, and 18 of 27 that leave whole, which misses. Another 5 of its slowest cases hadn't ended. No rate was checked for a precursor of Mo, Ru or Hf, on a native oxide, or for any precursor on a layer. The SiO₂ slab isn't in its lowest form. The values here count from the slab as it was prepared, unless they say otherwise.", "definitions": "Energies are electronic ones, in eV, with no zero-point term. A binding energy, a top and a reaction energy count from the surface and the molecule apart, and are negative where they lie lower. A reaction's top is its highest saddle, or what stands in for one, and its products may lie higher still. Its barrier is that top above the whole molecule's bound state, as it's given. No barrier was searched between that state and the gas or a path's start, so the desorption barrier is taken as the binding's size. A reaction's values are those of the site where its path was followed, and its product may lie lower at another. A table of the fastest reaction's rates takes each method's own fastest at each temperature. But on a layer each reaction's way in from the gas was followed too, and gives the top where it's the harder step. A layer's loss counts from the intact layer, with any co-reactant apart. It's that of one of the better-held molecules, so a weaker one may go sooner, and the last ones later. A method that has no value for it is given r²SCAN+rVV10's in the fates. Those and the uptakes are a freshly dosed layer's, before any co-reactant. A star marks what is bound to the surface, and ·H a molecule or ligand that has taken up a hydrogen.", "rates": {"about": "Rates are by transition-state theory, from each named method's energies on r²SCAN+rVV10's structures, with a value for each temperature. The spread is the range of the methods' logarithms. rev-vdW-DF2 and optB88-vdW are close kin, so their agreement shows little. Gases are ideal, with their translation, rigid rotation, symmetry number and spin. Calculated vibrations are r²SCAN+rVV10's harmonic ones, of the whole molecule and of the surface's light atoms that it engages. A small imaginary one counts as real, and any under 50 cm⁻¹ is raised to that. Estimated vibrations come from a rule of ours, which turns a gas's rigid motions into soft vibrations and is fitted to calculated ones, so their prefactors are only typical ones. On 919 calculated states, most of them outside that fit, it misses the free energy's thermal part by 12% on average (about 13-fold in a rate at 280 °C), and by far more with bulky ligands, so it's shifted to match a like calculated state where there is one. For a bulky precursor that is bonded or reacting on an insulator's layer, that shift instead comes from fits of ours to how tightly its structure is held, made on about 4,000 calculated states. With each face left out in turn, they miss those states' thermal part by 5% on average (about threefold in a rate at 250 °C). They're less sure in the most crowded states, and at a top that is no saddle. Every site is taken to cover 0.2 nm², to match the calculated one, to ignore its neighbours and to trap each molecule that strikes it while it's empty. Desorption follows from that by detailed balance. “At once” marks a constant over kT/h, about 10¹³ s⁻¹, where this theory fails and no spread is given. A reaction's rate is how fast an unreacted site is converted for good, if that were its only reaction. A product can fall back until its by-product leaves, or until a further step uses it up, which is assumed to take a second. Only the time that a site spends unreacted is counted, so a rate can exceed that step's. A layer's group that leaves as a molecule counts as lost only once it's in the gas. An H atom that splits off an arriving molecule on a metal is assumed not to return. The rate includes the wait for a molecule, so it can't exceed the collisions, and methods that all reach that limit may still differ on the barrier. Tunnelling, other conformers and a weakly bound molecule's free gliding are left out, so the spread isn't the whole error. These are single steps on an ideal face, and not rates of growth.", "celsius": [150, 250, 350], "pressures_Pa": {"precursor": 10, "inhibitor": 100, "co-reactant": 100}}, "surfaces": {"Cu(111)": {"is": "bare Cu(111)", "work_function_eV": {"r²SCAN+rVV10": 4.94}}, "SiO₂": {"is": "amorphous SiO₂ with 4.1 OH per nm²", "note": "This is one patch of 1.5 nm² of one glass, whose sites differ from each other and from other patches'. It has strained small rings, and hollows about 5 Å deep.", "slab's_band_edges_from_the_vacuum_eV": {"r²SCAN+rVV10": {"highest_filled": -8.15, "lowest_empty": -1.93}, "HSE06-D3(BJ)": {"highest_filled": -9.09, "lowest_empty": -1.75}}}}, "precursor_on_the_clean_surfaces": {"Cu(111)": {"cell": "1.48 nm², 108 atoms before the gas, 3×3 k-points and 540 eV", "whole_molecule": {"held_by": "2 bonds between its O and the face's Cu and 3 bonds between its Hf and the face's Cu", "shortest_distances_Å": {"its O to the face's Cu": 2.12, "its Hf to the face's Cu": 3.16}, "its_most_stretched_bond": "Hf–O, by 4%", "bader_charge_of_the_bound_molecule_e": -0.06, "binding_energy_eV": {"r²SCAN+rVV10": -1.99, "rev-vdW-DF2": -1.39, "optB88-vdW": -1.7, "spread": "0.60 eV (30%)"}, "vibrations": "calculated", "desorption": {"log10_prefactor_per_second_at_250_C": 19.8, "log10_rate_constant_per_second": {"r²SCAN+rVV10": [-3.6, 0.9, 3.9], "rev-vdW-DF2": [3.6, 6.7, 8.8], "optB88-vdW": [-0.1, 3.7, 6.2], "spread": [7.2, 5.8, 4.9]}}}, "fastest_reaction_by_r²SCAN+rVV10_at_250_C": {"equation": "Hf(OiPr)₄ → C₁₂H₂₇HfO₄* + H*, by C–H scission", "doubts": ["Some of these results are doubtful; see the notes after them."], "sort": "scission of one of its C–H bonds", "lengths_at_its_top_Å": {"C–H, parting": 1.74}, "bader_charge_of_the_gas's_atoms_at_its_end_e": 0.19, "reaction_energy_eV": {"rev-vdW-DF2": -0.68, "optB88-vdW": -0.97}, "vibrations": "calculated", "log10_prefactor_per_second_at_250_C": 12.4, "notes_on_the_results": {"doubts": ["By r²SCAN+rVV10 at 250 °C its H could return within a second, so its rate holds only if that H is carried off."]}}, "other_reactions": [{"equation": "Hf(OiPr)₄ → Hf(OiPr)₃* + OiPr*", "r²SCAN+rVV10": {"reaction_energy_eV": -1.75}, "notes_on_the_results": {"doubts": ["At 250 °C its product mostly falls back."]}}]}, "SiO₂": {"cell": "1.45 nm², 101 atoms before the gas, 1×1 k-points and 540 eV", "whole_molecule": {"held_by": "1 bond between its Hf and the face's O and 2 hydrogen bonds between its O and the face's H", "shortest_distances_Å": {"its Hf to the face's O": 2.4, "its O to the face's H": 1.46}, "its_most_stretched_bond": "Hf–O, by 5%", "bader_charge_of_the_bound_molecule_e": 0.12, "binding_energy_eV": {"r²SCAN+rVV10": -1.68, "rev-vdW-DF2": -1.48, "optB88-vdW": -1.9, "HSE06-D3(BJ)": -1.7, "ωB97M-V": -1.64, "spread": "0.42 eV (25%)"}, "vibrations": "calculated", "desorption": {"log10_prefactor_per_second_at_250_C": 21.3, "log10_rate_constant_per_second": {"r²SCAN+rVV10": [1.7, 5.5, 8.0], "rev-vdW-DF2": [4.1, 7.4, 9.6], "optB88-vdW": [-0.9, 3.3, 6.2], "HSE06-D3(BJ)": [1.5, 5.3, 7.8], "ωB97M-V": [2.2, 5.8, 8.3], "spread": [5.0, 4.1, 3.4]}}}, "fastest_reaction_by_r²SCAN+rVV10_at_250_C": {"equation": "O–H* + Hf(OiPr)₄ → O–Hf(OiPr)₃* + iPrOH", "doubts": ["Some of these results are doubtful; see the notes after them."], "sort": "exchange of its OiPr with the face's O–H", "lengths_at_its_top_Å": {"O–H, parting": 1.12, "H–O, forming": 1.31, "Hf–O, forming": 2.34}, "reaction_energy_with_the_by_product_in_the_gas_eV": {"r²SCAN+rVV10": -1.2, "rev-vdW-DF2": -1.12, "optB88-vdW": -1.41, "HSE06-D3(BJ)": -1.34, "ωB97M-V": -1.22, "spread": "0.29 eV (24%)"}, "desorption_barrier_of_the_by_product_eV": {"r²SCAN+rVV10": 0.94, "rev-vdW-DF2": 0.81, "optB88-vdW": 1.0, "HSE06-D3(BJ)": 0.83, "ωB97M-V": 0.94, "spread": "0.19 eV (20%)"}, "vibrations": "calculated", "log10_prefactor_per_second_at_250_C": 12.2, "notes_on_the_results": {"doubts": ["Another proposed path, which might be lower, came to nothing in DFT."]}}}}, "inhibitor_on_the_clean_surfaces": {"Cu(111)": {"cell": "0.88 nm², 64 atoms before the gas, 4×4 k-points and 510 eV", "whole_molecule": {"held_by": "no bond or hydrogen bond, going by distances", "shortest_distances_Å": {"its N to the face's Cu": 2.35}, "its_most_stretched_bond": "Si–N, by 3%", "bader_charge_of_the_bound_molecule_e": 0.01, "binding_energy_eV": {"r²SCAN+rVV10": -1.16, "rev-vdW-DF2": -0.77, "optB88-vdW": -0.94, "spread": "0.39 eV (34%)"}, "vibrations": "calculated", "desorption": {"log10_prefactor_per_second_at_250_C": 19.7, "log10_rate_constant_per_second": {"r²SCAN+rVV10": [6.9, 9.4, 11.0], "rev-vdW-DF2": [11.5, "at once", "at once"], "optB88-vdW": [9.5, 11.5, 12.8], "spread": [4.6, null, null]}}}, "fastest_reaction_by_r²SCAN+rVV10_at_250_C": {"equation": "SiMe₂(NMe₂)₂ → C₆H₁₇N₂Si* + H*, by C–H scission", "doubts": ["Some of these results are doubtful; see the notes after them."], "sort": "scission of one of its C–H bonds", "lengths_at_its_top_Å": {"C–H, parting": 1.96}, "bader_charge_of_the_gas's_atoms_at_its_end_e": -0.38, "barrier_eV": {"r²SCAN+rVV10": 1.09, "rev-vdW-DF2": 0.92, "optB88-vdW": 0.98, "spread": "0.17 eV (16%)"}, "top_eV": {"r²SCAN+rVV10": -0.06, "rev-vdW-DF2": 0.15, "optB88-vdW": 0.04, "spread": "0.21 eV"}, "reaction_energy_eV": {"r²SCAN+rVV10": -0.47, "rev-vdW-DF2": -0.07, "optB88-vdW": -0.18, "spread": "0.40 eV (85%)"}, "vibrations": "calculated", "log10_prefactor_per_second_at_250_C": 14.9, "notes_on_the_results": {"doubts": ["By r²SCAN+rVV10 at 250 °C its H could return within a second, so its rate holds only if that H is carried off.", "Its reaction energy is that of a lower form of the product, to which no way was calculated."]}}, "log10_rate_of_the_fastest_reaction_per_site_per_second": {"r²SCAN+rVV10": [1.8, 1.5, 1.3], "rev-vdW-DF2": [-0.7, -0.6, -0.5], "optB88-vdW": [0.6, 0.5, 0.4], "spread": [2.5, 2.1, 1.8]}, "other_reactions": [{"equation": "SiMe₂(NMe₂)₂ → SiMe₂(NMe₂)* + NMe₂*", "doubts": ["Some of these results are doubtful; see the notes after them."], "r²SCAN+rVV10": {"top_eV": 0.23, "reaction_energy_eV": -0.65}, "notes_on_the_results": {"doubts": ["At 250 °C its product mostly falls back.", "Another proposed path, which might be lower, came to nothing in DFT.", "On its path the molecule comes near its periodic image, so the values include that contact.", "Its reaction energy is that of a lower form of the product, to which no way was calculated."]}}]}, "SiO₂": {"cell": "1.45 nm², 101 atoms before the gas, 1×1 k-points and 540 eV", "whole_molecule": {"held_by": "2 hydrogen bonds between its N and the face's H", "shortest_distances_Å": {"its N to the face's H": 1.6}, "bader_charge_of_the_bound_molecule_e": 0.17, "binding_energy_eV": {"r²SCAN+rVV10": -1.3, "rev-vdW-DF2": -1.23, "optB88-vdW": -1.45, "HSE06-D3(BJ)": -1.28, "ωB97M-V": -1.21, "spread": "0.24 eV (18%)"}, "vibrations": "calculated", "desorption": {"log10_prefactor_per_second_at_250_C": 20.2, "log10_rate_constant_per_second": {"r²SCAN+rVV10": [5.7, 8.5, 10.3], "rev-vdW-DF2": [6.5, 9.1, 10.9], "optB88-vdW": [3.9, 7.0, 9.1], "HSE06-D3(BJ)": [5.9, 8.6, 10.4], "ωB97M-V": [6.7, 9.3, 11.0], "spread": [2.8, 2.3, 1.9]}}}, "fastest_reaction_by_r²SCAN+rVV10_at_250_C": {"equation": "O–H* + SiMe₂(NMe₂)₂ → O–SiMe₂(NMe₂)* + HNMe₂", "sort": "exchange of its NMe₂ with the face's O–H", "lengths_at_its_top_Å": {"O–H, parting": 1.95, "H–N, forming": 1.02, "Si–O, forming": 2.2}, "barrier_eV": {"r²SCAN+rVV10": 0.5, "rev-vdW-DF2": 0.55, "optB88-vdW": 0.45, "HSE06-D3(BJ)": 0.6, "ωB97M-V": 0.35, "spread": "0.25 eV (50%)"}, "top_eV": {"r²SCAN+rVV10": -0.8, "rev-vdW-DF2": -0.68, "optB88-vdW": -0.99, "HSE06-D3(BJ)": -0.69, "ωB97M-V": -0.86, "spread": "0.31 eV (39%)"}, "desorption_barrier_of_the_by_product_eV": {"r²SCAN+rVV10": 0.41, "rev-vdW-DF2": 0.37, "optB88-vdW": 0.54, "HSE06-D3(BJ)": 0.41, "ωB97M-V": 0.45, "spread": "0.17 eV (41%)"}, "vibrations": "calculated", "log10_prefactor_per_second_at_250_C": 11.3}, "log10_rate_of_the_fastest_reaction_per_site_per_second": {"r²SCAN+rVV10": [3.6, 2.3, 1.4], "rev-vdW-DF2": [2.3, 1.2, 0.4], "optB88-vdW": [4.6, 4.1, 2.9], "HSE06-D3(BJ)": [2.3, 1.2, 0.4], "ωB97M-V": [4.4, 2.9, 1.8], "spread": [2.3, 2.9, 2.5]}}}, "inhibitor_layers": {"Cu(111)": {"form": "a layer of SiC₆H₁₇N₂ from SiMe₂(NMe₂)₂, held by C–Cu bonds (SiMe₂(NMe₂)₂ → SiC₆H₁₇N₂* + ½ H₂)", "molecules_in_the_cell": 3, "molecules_per_nm2": 2.0, "height_Å": 6.1, "bonds_to_the_face": {"C–Cu": {"for_each_molecule": 1.7, "mean_Å": 2.16}, "N–Cu": {"for_each_molecule": 0.7, "mean_Å": 2.19}}, "share_of_the_face_hidden_from_above": 0.95, "widest_opening_from_above_Å": 1.1, "widest_opening_with_one_missing_Å": 5.5, "energy_of_adding_the_first_eV": {"r²SCAN+rVV10": -0.42, "rev-vdW-DF2": 0.03, "optB88-vdW": -0.05, "spread": "0.45 eV (107%)"}, "notes_on_the_results": {"doubts": ["By r²SCAN+rVV10 this form wouldn't be taken up in 100 s at 100 Pa and then stay for a second, between 100 and 300 °C, so the layer may not form.", "At 200 °C, with the inhibitor at 100 Pa and what it gives off at 0.1 Pa, this layer's free energy is about 1.4 eV a cell above that of the clean face, by r²SCAN+rVV10 and a lone molecule's thermal terms. So it would fill only with more of the inhibitor, or less of that gas."]}}, "SiO₂": {"form": "a layer of SiC₄H₁₂N from SiMe₂(NMe₂)₂, held by Si–O bonds, in place of some of the face's H (SiMe₂(NMe₂)₂ + H* → SiC₄H₁₂N* + C₂H₇N)", "molecules_in_the_cell": 3, "molecules_per_nm2": 2.1, "height_Å": 3.8, "bonds_to_the_face": {"Si–O": {"for_each_molecule": 1.0, "mean_Å": 1.68}}, "share_of_the_face_hidden_from_above": 0.74, "widest_opening_from_above_Å": 4.0, "widest_opening_with_one_missing_Å": 6.1, "face's_protons_left_in_the_cell": {"O–H": 3}, "energy_of_adding_the_first_eV": {"r²SCAN+rVV10": -1.47, "rev-vdW-DF2": -1.4, "optB88-vdW": -1.56, "HSE06-D3(BJ)": -1.49, "ωB97M-V": -1.41, "spread": "0.16 eV (11%)"}, "loss_by_heat": {"equation": "C₄H₁₂NOSi* + H* → C₄H₁₃NOSi", "doubts": ["Some of these results are doubtful; see the notes after them."], "top_eV": {"r²SCAN+rVV10": 2.06, "rev-vdW-DF2": 1.89, "optB88-vdW": 1.96, "HSE06-D3(BJ)": 2.03, "ωB97M-V": 2.03, "spread": "0.17 eV (8%)"}, "reaction_energy_with_the_by_product_in_the_gas_eV": {"r²SCAN+rVV10": 2.52, "rev-vdW-DF2": 2.26, "optB88-vdW": 2.59, "HSE06-D3(BJ)": 2.54, "ωB97M-V": 2.56, "spread": "0.33 eV (13%)"}, "vibrations": "calculated", "log10_rate_per_molecule_per_second": {"r²SCAN+rVV10": [-11.2, -6.6, -3.4], "rev-vdW-DF2": [-9.2, -4.9, -2.0], "optB88-vdW": [-10.5, -5.7, -2.6], "HSE06-D3(BJ)": [-10.9, -6.3, -3.2], "ωB97M-V": [-10.9, -6.3, -3.2], "spread": [2.0, 1.7, 1.4]}, "notes_on_the_results": {"doubts": ["Another proposed path, which might be lower, came to nothing in DFT.", "A path with a saddle 0.22 eV lower was passed over, for its poorer product or its other stages.", "The layer is crowded, in that its weakest molecule gains 0.5 eV less than a lone one in r²SCAN+rVV10. Any one molecule's loss can relieve that, so a fast loss may only thin the layer."]}}, "loss_by_H₂O": {"equation": "C₄H₁₂NSi* + H₂O → C₄H₁₃NOSi + H*", "doubts": ["Some of these results are doubtful; see the notes after them."], "top_eV": {"r²SCAN+rVV10": 0.93, "rev-vdW-DF2": 0.92, "optB88-vdW": 0.92, "HSE06-D3(BJ)": 1.05, "ωB97M-V": 1.04, "spread": "0.13 eV (14%)"}, "reaction_energy_with_the_by_product_in_the_gas_eV": {"r²SCAN+rVV10": 0.35, "rev-vdW-DF2": 0.25, "optB88-vdW": 0.52, "HSE06-D3(BJ)": 0.47, "ωB97M-V": 0.52, "spread": "0.27 eV (77%)"}, "vibrations": "calculated", "log10_rate_per_molecule_per_second": {"r²SCAN+rVV10": [-10.5, -8.3, -6.8], "rev-vdW-DF2": [-10.3, -8.2, -6.7], "optB88-vdW": [-10.3, -8.2, -6.7], "HSE06-D3(BJ)": [-11.8, -9.4, -7.7], "ωB97M-V": [-11.7, -9.3, -7.7], "spread": [1.5, 1.2, 1.0]}, "notes_on_the_results": {"doubts": ["The layer is crowded, in that its weakest molecule gains 0.5 eV less than a lone one in r²SCAN+rVV10. Any one molecule's loss can relieve that, so a fast loss may only thin the layer."]}}}}, "precursor_on_a_full_layer": {"Cu(111)": "It wasn't calculated, since this layer isn't shown to stay at any of these temperatures, by any of the methods.", "SiO₂": {"cell": "1.45 nm², with 152 atoms in the slab and its layer, 1×1 k-points and a cutoff of 540 eV", "whole_molecule": {"held_by": "bonding of its Hf to an inhibitor's N", "shortest_distances_Å": {"its Hf to an inhibitor's N": 2.53}, "height_of_its_Hf_above_the_undisturbed_layer's_highest_heavy_atom_Å": 2.3, "bader_charge_of_the_bound_molecule_e": -0.05, "binding_energy_eV": {"r²SCAN+rVV10": -1.13, "rev-vdW-DF2": -0.91, "optB88-vdW": -1.3, "HSE06-D3(BJ)": -1.01, "ωB97M-V": -1.25, "spread": "0.39 eV (35%)"}, "vibrations": "estimated", "desorption": {"log10_prefactor_per_second_at_250_C": 20.8, "log10_rate_constant_per_second": {"r²SCAN+rVV10": [8.6, 10.9, 12.5], "rev-vdW-DF2": [11.2, "at once", "at once"], "optB88-vdW": [6.6, 9.4, 11.2], "HSE06-D3(BJ)": [10.1, 12.1, "at once"], "ωB97M-V": [7.2, 9.8, 11.6], "spread": [4.6, null, null]}}}, "log10_rate_of_the_fastest_reaction_per_site_per_second": {"r²SCAN+rVV10": [-2.6, -3.1, -3.3], "rev-vdW-DF2": [-6.3, -6.0, -5.8], "optB88-vdW": [1.3, 0.1, -0.7], "HSE06-D3(BJ)": [-4.4, -4.6, -4.6], "ωB97M-V": [0.6, -0.5, -1.2], "spread": [7.6, 6.1, 5.1]}, "other_reactions": [{"equation": "O–[C₄H₁₂NSi]* + Hf(OiPr)₄ → O–Hf(OiPr)₃* + [C₄H₁₂NSi]OiPr, where the inhibitor's group is in square brackets", "doubts": ["Some of these results are doubtful; see the notes after them."], "r²SCAN+rVV10": {"top_eV": 0.58, "reaction_energy_with_the_by_product_in_the_gas_eV": -0.4}, "notes_on_the_results": {"doubts": ["Its saddle wasn't followed down to the reactants and the products."]}}]}}, "precursor_on_a_layer_with_one_molecule_missing": {"Cu(111)": "It wasn't calculated, since this layer isn't shown to stay at any of these temperatures, by any of the methods.", "SiO₂": {"cell": "1.45 nm², with 135 atoms in the slab and its layer, 1×1 k-points and a cutoff of 540 eV", "doubts": ["Some of these results are doubtful; see the notes after them."], "whole_molecule": {"held_by": "hydrogen bonding of its O to the face's H", "shortest_distances_Å": {"its O to the face's H": 1.67}, "height_of_its_Hf_above_the_undisturbed_layer's_highest_heavy_atom_Å": 0.1, "bader_charge_of_the_bound_molecule_e": 0.04, "binding_energy_eV": {"r²SCAN+rVV10": -1.13, "rev-vdW-DF2": -1.08, "optB88-vdW": -1.63, "HSE06-D3(BJ)": -1.31}, "vibrations": "estimated", "desorption": {"log10_prefactor_per_second_at_250_C": 19.9, "log10_rate_constant_per_second": {"r²SCAN+rVV10": [7.7, 10.1, 11.6], "rev-vdW-DF2": [8.3, 10.5, 12.0], "optB88-vdW": [1.8, 5.2, 7.6], "HSE06-D3(BJ)": [5.5, 8.3, 10.1], "ωB97M-V": [5.5, 8.2, 10.1], "spread": [6.5, 5.3, 4.4]}}}, "log10_rate_of_the_fastest_reaction_per_site_per_second": {"r²SCAN+rVV10": [4.1, 4.0, 3.2], "rev-vdW-DF2": [3.9, 2.6, 1.5], "optB88-vdW": [4.1, 4.1, 4.0], "HSE06-D3(BJ)": [4.1, 4.0, 3.4], "ωB97M-V": [4.1, 4.1, 3.9], "spread": [0.2, 1.5, 2.5]}, "other_reactions": [{"equation": "O–[C₄H₁₂NSi]* + Hf(OiPr)₄ → O–Hf(OiPr)₃* + [C₄H₁₂NSi]OiPr, where the inhibitor's group is in square brackets", "doubts": ["Some of these results are doubtful; see the notes after them."], "r²SCAN+rVV10": {"top_eV": 0.38, "reaction_energy_with_the_by_product_in_the_gas_eV": 0.06}, "notes_on_the_results": {"doubts": ["Its saddle wasn't followed down to the reactants and the products.", "The search met a form of the layer that lies 0.35 eV below the one that it was given, and its energies count from that."]}}], "notes_on_the_results": {"doubts": ["The bound precursor comes within 2.8 Å of its periodic image, so its energy includes that contact.", "The search met a form of the layer that lies 0.30 eV below the one that it was given, and its energies count from that."]}}}, "comparison": {"about": "These are calculated steps on ideal slabs, and no forecast of whether or where a film grows, even where the methods agree. A rule that we built on such steps called 22 of 50 published cases of selective deposition rightly (44%), where always saying “no selectivity” gets 25. What follows comes from the same states as the rates above. The precursor's uptake is how often an empty site gains it for at least a second. Where the bound molecule stays that long, every collision is assumed to count, less any that a calculated saddle before that state turns back. Otherwise it's the collisions times the chance of its likeliest reaction that leaves its central atom there. It has a range where a product can fall back or carry that atom off, or where the whole molecule, if it ignored its neighbours, would fill most sites but leaves within a second, as the further step that uses that state up takes a second or no time. Where r²SCAN+rVV10 has a by-product leave within that second, its calculated exit is the further step, and gives no range. By our own criterion the inhibitor stays where a lone molecule takes the layer's form within 100 s at 100 Pa, and then can't return to the gas within a second. A form that loses an H to a metal, or an acidic one to a bare metallic nitride's N or a metal's adsorbed O (whose hop to the metal is assumed), stays instead unless it's over 0.2 eV uphill in free energy, with that H adsorbed or gone as H₂ at 0.1 Pa, and always where we lack the H's energy. The layer is then taken to be complete, unless heat removes one of its molecules, or takes one over the top of a scission on a metal (other than a β hydrogen's), within a second, which may only thin it, and the precursor then has no rate. Nor has it where a form that wouldn't last crosses such a top, or loses one of two fragments other than H, sooner than it returns to the gas. Otherwise, where no form stays the surface is taken to be clean, though a few molecules may still break there, and where only another form does, whose layer wasn't calculated, the precursor has no rate. A layer is full by our own cut-off on what a further molecule gains, and a missing molecule's site is as it was before the inhibitor came. Further bonds, cross-links and reactions of a molecule's leftover ligands are left out, and only a few sorts of loss were searched. A form that has given off a by-product is assumed not to return, though on a hydroxylated oxide it might, by taking a neighbouring OH's proton.", "the_inhibitor's_fate": {"Cu(111)": {"r²SCAN+rVV10": ["has no known fate (its layer's energies and a lone molecule's disagree)", "doesn't stay", "doesn't stay"], "rev-vdW-DF2": ["doesn't stay", "doesn't stay", "doesn't stay"], "optB88-vdW": ["doesn't stay", "doesn't stay", "doesn't stay"]}, "SiO₂": {"r²SCAN+rVV10": ["stays", "stays", "stays"], "rev-vdW-DF2": ["stays", "stays", "stays"], "optB88-vdW": ["stays", "stays", "stays"], "HSE06-D3(BJ)": ["stays", "stays", "stays"], "ωB97M-V": ["stays", "stays", "stays"]}}, "log10_of_the_precursor's_uptake_on_Cu(111)_over_that_on_SiO₂": {"without the inhibitor": {"r²SCAN+rVV10": [0.0, 0.0, 0.0], "rev-vdW-DF2": ["-1.2 to 0.0", "-2.4 to -0.7", "-3.0 to -1.6"], "optB88-vdW": [0.0, -0.1, -0.8], "spread": [1.2, 2.4, 3.0]}}, "at_250_C": {"the inhibitor": "By r²SCAN+rVV10, on Cu(111) the inhibitor doesn't stay, and on SiO₂ it stays. On SiO₂ one more molecule would still lower the free energy, by up to 0.5 eV, so a real layer may be denser, and may block better. On SiO₂ each of its molecules keeps a reactive group on its Si, whose further reactions are left out.", "without the inhibitor": "By r²SCAN+rVV10, on Cu(111) the precursor is taken up by reacting (Hf(OiPr)₄ → C₁₂H₂₇HfO₄* + H*, by C–H scission), at about 10^4 s⁻¹. On Cu(111) that holds only if the H that it loses doesn't return, which is unlikely unless it reacts further, as the step is uphill in free energy even with that H gone as H₂. On SiO₂ the precursor is taken up by reacting (O–H* + Hf(OiPr)₄ → O–Hf(OiPr)₃* + iPrOH), at about 10^4 s⁻¹. Its calculated uptake is within tenfold on the two by r²SCAN+rVV10 and optB88-vdW, but left undecided between the two by rev-vdW-DF2. It's over 1 s⁻¹ on both by all 3 methods."}}, "run_times": {"about": "Measured hours of all the calculations that this pair draws on, most of which other records share. A card is a GPU.", "programs": ["dft", "dft", "PET-MAD-S 1.6.0", "dft-python", "simple-dftd3 1.7"], "r²SCAN+rVV10": {"core_hours": 2982.93}, "rev-vdW-DF2": {"core_hours": 137.28}, "optB88-vdW": {"core_hours": 159.06}, "HSE06-D3(BJ)": {"core_hours": 42.61, "card_hours": 0.1}, "ωB97M-V": {"core_hours": 209.96, "card_hours": 0.19}, "searches, and other runs": {"core_hours": 728.42, "card_hours": 0.17}}}